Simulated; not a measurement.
{"formula": "Ga4GeSb2Te", "space_group": "I-42m", "property": "surface energy and band edges", "of": {"face": "(0 0 1)", "termination": "half a plane of Sb, with 2 Ga at 1.54 Å beneath it as cut"}, "method": {"name": "r²SCAN+rVV10 on a slab, with HSE06 for the band edges that are marked so", "program": "dft", "known_error": "In our tests on ten faces, ionisation energies were on average 0.4 eV off in HSE06 and 0.8 in r²SCAN, and up to 1.1 and 1.7 too low (MgO), and seven faces' affinities 0.3 and 0.4 eV off on average, and up to 0.9 and 1.2; the surface energy is untested."}, "notes": ["The cut leaves half of one plane on each side, and a face that ends in a whole plane can have very different values.", "The cut breaks 11.0 Ga–Sb (2.63 Å) bonds per nm², for the two new faces together.", "The slab is bare and stoichiometric. A learned potential (PET-OMat) chose its cut and starting positions, from which r²SCAN+rVV10 relaxed it, with its middle held. A reconstruction may have been missed.", "The remaining notes are on the crystal's structure and ground state.", "The ground state's two gaps alone don't show whether spin–orbit coupling has inverted the bands.", "Without spin–orbit coupling, a narrow gap in r²SCAN+rVV10 of a compound of Sb, Te, Hg or Tl can be too wide as well as too narrow.", "With spin–orbit coupling a gap in r²SCAN+rVV10 is usually too narrow, unless the bands are inverted, so it needn't be nearer the real one than the gap without."], "caution": "Some of these results are doubtful; see the notes after them.", "structure": {"cell": {"a": 6.022, "c": 12.047}, "sites": [["Ga", "8i", 0.228, 0.228, 0.1223], ["Ge", "2a", 0, 0, 0], ["Sb", "4d", 0, 0.5, 0.25], ["Te", "2b", 0, 0, 0.5]], "relaxed_in": "r²SCAN+rVV10", "starting_structure": "a calculated one, made by putting other elements into a structure from the Materials Project or the Crystallography Open Database and relaxing it with the learned potential PET-OMat", "slab": {"atoms": 64, "thickness_A": 24.1, "surface_cell": {"a": 6.02, "b": 12.04, "gamma": 90.0}}}, "values": {"surface_energy_J_per_m2": 0.86, "ionisation_energy_eV": 4.83, "electron_affinity_eV": 4.27, "ionisation_energy_hse06_eV": 4.97, "electron_affinity_hse06_eV": 4.06, "gap_at_face_eV": 0.56, "tensile_surface_stress_averaged_over_directions_N_per_m": 1.2, "outer_atoms_move_out_from_slab_middle_A": {"Sb": 0.09}}, "ground_state": {"method": "r²SCAN+rVV10", "program": "dft", "energy_above_hull_meV_per_atom": 5, "magnetic_order": "none"}, "notes_on_the_results": {"notes": ["Relaxing forms new Ga–Ga bonds of 2.69 Å.", "It moves Ga atoms by up to 1.6 Å, so the values are of a face that has rearranged, and may no longer end as it was cut.", "The values leave out spin–orbit coupling, which takes the crystal's gap from 0.56 to 0.37 eV, and can move both band edges. If it inverts the bands, the real face may have states that cross the gap.", "Another cut of this face gives 0.89 J/m², as the mean of its two sides.", "Another cut of this face, which the learned potential puts about as low or lower, wasn't calculated to the end or failed a check."]}, "run_times": {"this_property": ["The learned potential PET-OMat, first guess at the structure, which DFT may not use (8 atoms): 10 s on 4 vCPUs (AMD EPYC).", "The learned potential PET-OMat, screening and relaxations of candidate slabs, 3 runs (at most 128 atoms): from 51 s (1 face) to 5.8 min (13 faces) on 16 vCPUs (AMD EPYC), summing to 8.1 min.", "r²SCAN+rVV10 single point, 23 runs: from 15 s (24 atoms, 9 k-points, cell with vacuum) to 4.7 min (64 atoms, 45 k-points, cell with vacuum) on 16 vCPUs (AMD EPYC), summing to 26 min.", "r²SCAN+rVV10 single point, 2 runs: 13 s (8 atoms, 128 k-points) and 71 s (16 atoms, 105 k-points) on 4 vCPUs.", "r²SCAN+rVV10 relaxation in a fixed cell, 8 runs (cell with vacuum): from 60 s (40 atoms, 9 k-points, 6 steps) to 2.3 min (64 atoms, 8 k-points, 7 steps) on 16 vCPUs (AMD EPYC), summing to 12 min.", "r²SCAN+rVV10 single point with band energies, 4 runs (cell with vacuum): from 98 s (40 atoms, 16 k-points, bands at 20 k-points) to 3.2 min (64 atoms, 15 k-points, bands at 17 k-points) on 16 vCPUs (AMD EPYC), summing to 10 min.", "r²SCAN+rVV10 single point with band energies, 2 runs (8 atoms, bands at 1 k-point): 12 s (75 k-points) and 12 s (5×5×5 k-mesh) on 4 vCPUs (AMD EPYC).", "HSE06 single point with band energies (8 atoms, 75 k-points, bands at 2 k-points): 26 s on 16 vCPUs (AMD EPYC).", "HSE06 single point, 3 runs (48 atoms, 6 k-points, cell with vacuum): 26 to 47 min each on 32 vCPUs, summing to 1.9 h.", "HSE06 single point (24 atoms, 9 k-points, cell with vacuum): 10 min on 16 vCPUs (AMD EPYC).", "Together these used 80 vCPU-hours.", "These runs were for 6 cuts of its faces together."]}}